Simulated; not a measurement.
{"material": "amorphous As₄₆Si₂₁Se₃₃", "nominal_atomic_percent": {"As": 46.0, "Se": 33.0, "Si": 21.0}, "how_its_cells_were_made": "A learned potential (a NEP) cooled 6 melts of about 100 atoms (starting temperature 1200 K) at 0.7 K/ps, under 0.3 GPa, and another, PET-MAD, annealed them. VASP, in r²SCAN+rVV10 without spin, then relaxed each glass's atoms and volume at 0 K. The melts were cooled under a load, which was chosen to bring six trial glasses near their measured densities. So fast a quench leaves more disorder than a real glass has, and the composition may really crystallise or unmix.", "cell": "Number 3 of 6. One cell's values scatter about the glass's.", "atoms_in_the_cell": {"As": 46, "Se": 33, "Si": 21}, "structure": {"method": "A learned potential's quench, last relaxed in r²SCAN+rVV10 by our DFT code.", "cubic_cell_side_angstrom": 14.389, "positions_angstrom": {"As": [[10.79, 13.38, 14.28], [3.4, 6.97, 8.16], [5.86, 4.56, 5.9], [9.49, 0.05, 6.06], [3.13, 8.42, 2.19], [4.32, 5.11, 2.68], [4.45, 13.16, 4.19], [13.64, 2.71, 2.4], [3.25, 4.84, 11.39], [2.62, 4.32, 0.98], [8.43, 4.19, 8.35], [2.23, 13.57, 10.91], [11.73, 5.06, 12.47], [0.13, 13.33, 8.06], [5.28, 7.23, 1.67], [7.12, 0.52, 6.57], [7.08, 8.21, 7.34], [10.89, 3.22, 13.97], [14.02, 2.92, 11.01], [10.72, 1.51, 7.72], [8.71, 10.67, 13.33], [3.03, 6.71, 4.0], [9.49, 12.99, 2.0], [12.8, 13.39, 1.33], [3.39, 7.18, 10.64], [3.67, 5.74, 13.68], [11.43, 11.07, 11.13], [2.6, 12.89, 8.56], [11.14, 10.98, 13.59], [10.38, 13.32, 10.81], [8.23, 3.67, 5.93], [14.02, 4.29, 13.13], [11.6, 13.79, 8.72], [11.62, 3.85, 3.32], [8.55, 12.4, 9.35], [3.79, 0.42, 7.62], [7.0, 7.75, 3.4], [14.19, 7.99, 4.02], [11.8, 3.81, 10.31], [11.64, 12.1, 3.11], [2.66, 0.02, 5.46], [14.17, 13.79, 10.44], [13.14, 2.3, 14.36], [0.81, 5.7, 3.93], [10.05, 12.36, 7.36], [5.95, 4.41, 8.39]], "Se": [[3.89, 0.48, 1.0], [0.24, 11.73, 13.44], [10.23, 1.88, 2.79], [12.48, 13.83, 4.63], [11.38, 7.46, 8.38], [3.26, 2.15, 4.4], [5.75, 11.81, 7.71], [9.11, 2.15, 11.39], [0.12, 1.33, 7.65], [5.97, 2.88, 13.29], [8.7, 5.59, 1.27], [5.81, 7.42, 10.86], [3.46, 9.62, 13.29], [7.33, 14.12, 13.79], [3.41, 9.38, 8.24], [6.69, 1.82, 2.59], [0.38, 8.01, 13.59], [5.83, 0.47, 10.38], [0.17, 8.26, 6.4], [0.64, 5.64, 1.53], [2.16, 4.07, 8.21], [7.84, 11.4, 4.8], [8.65, 8.27, 13.3], [6.17, 10.82, 1.59], [13.06, 4.77, 6.92], [0.04, 6.58, 10.02], [11.88, 6.91, 0.85], [4.33, 9.92, 4.88], [2.61, 1.57, 10.82], [11.89, 7.33, 4.43], [9.78, 9.35, 2.33], [9.1, 5.81, 5.22], [0.77, 10.08, 10.42]], "Si": [[6.32, 9.99, 3.73], [6.27, 12.85, 5.74], [1.15, 4.61, 10.27], [8.85, 1.98, 9.11], [10.89, 4.86, 1.29], [7.11, 1.28, 12.09], [8.48, 10.93, 1.3], [9.69, 7.6, 0.83], [7.52, 0.1, 8.86], [5.97, 1.23, 0.49], [5.73, 6.76, 8.68], [12.61, 5.6, 9.01], [12.66, 6.99, 6.54], [2.14, 1.82, 8.59], [4.68, 0.88, 3.13], [2.51, 7.72, 14.35], [5.23, 9.69, 6.97], [1.29, 9.87, 12.64], [6.98, 6.67, 5.52], [12.27, 0.8, 2.77], [13.73, 11.67, 11.3]]}}, "density": {"method": "The volume that VASP's r²SCAN+rVV10 gave after the learned potential's quench.", "known_error": "It was about 4% under the measured density in 32 chalcogenide glasses and films.", "g_per_cm3": 3.7}, "thermal_conductivity": {"method": "Calculated by the harmonic theory of Allen and Feldman, in r²SCAN+rVV10 without spin, by our plane-wave PAW DFT code. That relaxed the cell's atoms again at its volume, to 0.003 eV/Å, and found its force constants by perturbation theory, at 300 eV and Γ. They were interpolated to 4×4×4 wavevectors, with the long-ranged forces of the Born charges. A mode's diffusivity sums its couplings to the others by the heat flux, and we gave that sum's delta function a Gaussian's standard deviation of 0.54 meV, which is four spacings of the lower half of the modes. The modes have Bose–Einstein statistics, and the structure is frozen at every temperature. Anharmonicity, the long free paths of sound waves, any electrons' heat and a film's interfaces are left out.", "known_error": "It usually reads low, and it failed its check on changes. For about 35 chalcogenide glasses and films at room temperature, it gave a median of about 0.75 of the measured value, and 0.6 to 1.15 for eight in ten. Most bulk selenides read about 0.7, as did Ge₂Sb₂Te₅, the best-measured film, while one laboratory's films and two Te-rich glasses mostly read high. It followed the changes among bulk Ge–Ga–Se glasses, but among like tellurides it did worse than assuming none. Other temperatures are unchecked, and many such glasses soften or crystallise below 600 K.", "at_300_k_w_per_m_k": 0.14, "along_x_y_and_z_at_300_k_w_per_m_k": [0.108, 0.135, 0.175], "by_temperature_w_per_m_k": {"100 K": 0.122, "150 K": 0.131, "200 K": 0.136, "250 K": 0.138, "300 K": 0.14, "400 K": 0.141, "500 K": 0.142, "600 K": 0.143}}, "dielectric_response": {"method": "Perturbation theory in r²SCAN+rVV10 by our DFT code, on one shifted k-point, with the ions' part from the harmonic modes at Γ. One soft mode can dominate that part in a cell.", "known_error": "These weren't checked against measurements, and defect levels in a quenched cell's gap can inflate them. In 99 chalcogenide cells the electronic constant was a median 6% above that of a method in VASP, and the static one 9%.", "electronic_dielectric_constant": 6.68, "static_dielectric_constant": 8.03, "mean_born_charges_e": {"As": 0.04, "Se": -1.32, "Si": 1.98}}, "run_times": ["r²SCAN+rVV10 relaxation, perturbation theory with a field and Allen–Feldman sums in our DFT code (100 atoms): 1,059 s on 16 vCPUs (AMD EPYC)."]}